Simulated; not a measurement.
{"formula": "Ca2SnO4", "space_group": "Pccn", "property": "relaxed structure and formation energy", "method": {"name": "r²SCAN", "program": "dft", "known_error": "On oxides and halides in our tests, it missed measured formation enthalpies by 0.07 eV per atom and volumes by 1% on average. Its competing phases and elements may have used any of our builds. Put on one zero, their energies agreed within 0.13 meV per atom in nine of ten, but about one magnetic run in fifty ended in another state."}, "notes": ["A learned potential took the relaxation's first steps, and DFT finished it. No distortion of lower symmetry was looked for, except any that an order of spins or orbitals brings, so the crystal may be unstable against one.", "The values with spin–orbit coupling rest on a further run, with no atom moved. All the others leave it out.", "The hull is built from a list of measured and predicted phases of these elements, in the same method. Most of those were relaxed by a learned potential and then loosely by DFT, which in a few left the potential's cell as it was.", "A label such as O1 counts that element's sites, in the structure's order.", "The formation energy is relative to fcc Ca, grey Sn and O₂ molecules.", "The gap in r²SCAN is typically 20 to 30% too narrow, by our tests."], "values": {"formation_energy_eV_per_atom": -2.657, "energy_above_hull_meV_per_atom": 74, "cohesive_energy_eV_per_atom": 5.34, "band_gap_eV": 3.8, "gap_is_direct": false, "least_direct_gap_eV": 3.89, "density_g_per_cm3": 4.6, "volume_Å3_per_atom": 13.57, "magnetic_order": "none", "formation_energy_with_spin_orbit_eV_per_atom": -2.654, "band_gap_with_spin_orbit_eV": 3.8, "least_direct_gap_with_spin_orbit_eV": 3.89, "dimensions_of_bonding": 3, "is_polar": false, "nearest_neighbours_Å": {"Sn–O": 2.03, "Ca–O": 2.22}, "neighbours": {"Ca": "7 O at 2.22 to 2.92 Å [2 more O at 3.32 to 3.42 Å]", "Sn": "6 O (2 at 2.03, 2 at 2.04 and 2 at 2.09 Å) [SnO₆ octahedron]", "O1": "2 Sn at 2.09 Å (150° apart) and 4 Ca (2 at 2.52 and 2 at 2.92 Å)", "O2": "2 Sn at 2.03 Å (170° apart) and 4 Ca (2 at 2.54 and 2 at 2.82 Å)", "O3": "1 Sn at 2.04 Å and 3 Ca (1 at 2.22, 1 at 2.33 and 1 at 2.44 Å)"}, "shortest_distances_of_other_pairs_Å": {"Ca–Sn": 3.21, "Ca–Ca": 3.51}, "lowest_mixture_of_other_formulas": [{"formula": "CaSnO3", "space_group": "Pnma", "share_of_atoms": 0.714, "formation_energy_eV_per_atom": -2.5, "structure_is_from": "the Materials Project"}, {"formula": "CaO", "space_group": "Fm-3m", "share_of_atoms": 0.286, "formation_energy_eV_per_atom": -3.219, "structure_is_from": "the Materials Project"}], "energy_above_that_mixture_meV_per_atom": 48}, "measured": ["Measured on Ca2SnO4 (Pbam): band gap 5.05 eV.", "Measured on Ca2SnO4 (Pbam): volume 13.02 Å³/atom (diffraction)."], "structure": {"cell": {"a": 5.702, "b": 5.728, "c": 11.631}, "sites": [["Ca", "8e", 0.0282, 0.0189, 0.3499], ["Sn", "4a", 0, 0, 0], ["O", "4c", 0.25, 0.25, 0.0458], ["O", "4d", 0.25, 0.75, 0.4855], ["O", "8e", 0.0504, 0.0766, 0.8307]], "relaxed_in": "r²SCAN", "before_relaxation": {"source": "a guess, made by putting other elements into another crystal's structure, and relaxing or resizing it with learned potentials", "space_group": "Pccn", "cell": {"a": 5.696, "b": 5.734, "c": 11.654}, "sites": [["Ca", "8e", 0.0277, 0.015, 0.3489], ["Sn", "4a", 0, 0, 0], ["O", "4c", 0.25, 0.25, 0.0472], ["O", "4d", 0.25, 0.75, 0.4783], ["O", "8e", 0.0435, 0.0826, 0.8314]]}}, "notes_on_the_results": {"notes": ["Through its 7 O, Ca shares faces with 2 Ca and 2 Sn, edges with 2 Sn, and corners with 11 Ca and 1 Sn. Through its 6 O, Sn shares faces with 4 Ca, edges with 4 Ca, and corners with 2 Ca and 4 Sn (Sn–O–Sn 150 to 170°).", "The crystal lies 74 meV per atom above another structure of this formula, a measured one (COD 1529022) in space group Pbam. That structure has a formation energy of −2.732 eV per atom and 13.0 Å³ per atom, and is listed with 14 atoms in its primitive cell. On its own mesh of k-points, that structure's gap is 3.5 eV in r²SCAN.", "The relaxed crystal is itself among the listed phases, one built by analogy with a form of Sr₂SnO₄.", "No moments survive from a start with parallel spins.", "The band gap is indirect, from a point near k = (0, 0.31, 0) to Γ. The least direct gap lies at Γ. Here k is in the reciprocal axes of the conventional cell."]}, "run_times": {"relaxation_and_ground_state": ["The learned potential PET-MAD, first guess at the structure, which DFT may not use (28 atoms): 12 s on 4 vCPUs (AMD EPYC).", "r²SCAN single point, 2 runs (28 atoms): 13 s (18 k-points) and 30 s (24 k-points, spin-polarised) on 4 vCPUs (AMD EPYC).", "r²SCAN single point (28 atoms, 100 k-points): 12 s on 16 vCPUs (AMD EPYC).", "r²SCAN relaxation (28 atoms, 24 k-points, 6 steps): 15 s on 16 vCPUs (AMD EPYC).", "r²SCAN single point with band energies, 3 runs (28 atoms, 24 k-points): from 9 s (bands at 17 k-points) to 18 s (bands at 57 k-points) on 16 vCPUs (AMD EPYC), summing to 39 s.", "r²SCAN+SOC single point with band energies, 2 runs (28 atoms, 18 k-points, bands at 14 k-points): 21 to 23 s each on 16 vCPUs (AMD EPYC).", "Together these used 33 vCPU-minutes."]}}